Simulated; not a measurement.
{"formula": "Cu2CdSiS4", "space_group": "Pmn2_1", "property": "the gap and the moments in HISS, a hybrid with two range separations", "method": {"name": "a middle-range hybrid, starting from the crystal as relaxed in r²SCAN", "program": "dft", "run_in": "HISS", "in_general": "HISS has exact exchange only at middle range (Lucero et al., 2012). Spin–orbit coupling and zero-point motion are left out. Allowing for those, in our tests it usually beat HSE06 in main-group semiconductors above 1.5 eV (tetrahedral ones mostly within 0.3), copper and silver halides, and wide-gap ionic crystals, though there it stays too narrow. Narrower gaps were too wide, and transition-metal oxides' by up to 3 eV. The DFT code gives the levels and the moments, and our own scripts find the band edges among them.", "caveats": ["The authors of HISS fitted its three parameters partly to the band gaps of a small set of solids, and this crystal may have been among them."]}, "notes": ["The DFT code calculated the crystal as relaxed in r²SCAN, with no atom moved, in HISS, which has exact exchange only at middle range, on PBE: at most 36%, where two electrons are 0.8 Å apart, and none where they meet or are far apart."], "values": {"band_gap_by_HISS_in_eV": 2.9, "excess_of_the_least_direct_gap_over_the_band_gap_by_HISS_in_eV": 0}, "structure": {"cell": {"a": 7.611, "b": 6.44, "c": 6.239}, "sites": [["Cu", "4b", 0.2484, 0.1752, 0], ["Cd", "2a", 0, 0.3468, 0.4969], ["Si", "2a", 0, 0.6809, 0.9934], ["S", "2a", 0, 0.359, 0.9042], ["S", "2a", 0, 0.7086, 0.3361], ["S", "4b", 0.2238, 0.8405, 0.8653]], "relaxed_in": "r²SCAN", "starting_structure": "a calculated one from the Materials Project"}, "notes_on_the_results": {"notes": ["Band gap (HISS): 2.90 eV, direct, at Γ. r²SCAN's own gap is 1.44 eV, and direct."]}, "run_times": {"this_calculation": ["HISS single point with band energies (16 atoms, 54 k-points, bands at 4 k-points): 2.5 min on 16 vCPUs (AMD EPYC)."]}}